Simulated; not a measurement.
{"formula": "Cu2HgSnSe4", "space_group": "I-42m", "property": "Raman spectrum", "method": {"name": "harmonic modes at Γ, from force constants by perturbation theory in r²SCAN", "program": "The DFT code, with our own scripts for the modes and their symmetries", "known_error": "In our tests on 8 metals, half of 23 measured Raman lines were met within 2.1%, but three were 13 to 15% off."}, "notes": ["Only a few kinds of bond are examined in naming a mode's motion, so it may also stretch others.", "The lines' areas aren't calculated.", "The k-points can move a metal's low modes far: in our tests a denser mesh raised one by half in one metal, and made a large imaginary one real in another.", "The values leave out spin–orbit coupling.", "The remaining notes are on the crystal's structure and ground state.", "r²SCAN puts Cu's and Ag's filled d levels too high, so such a compound's gap is typically 0.6 to 1.1 eV too narrow, and can close."], "caution": "Some of these results are doubtful; see the notes after them.", "structure": {"cell": {"a": 5.864, "c": 11.482}, "sites": [["Cu", "4d", 0, 0.5, 0.25], ["Hg", "2a", 0, 0, 0], ["Sn", "2b", 0, 0, 0.5], ["Se", "8i", 0.2425, 0.2425, 0.3582]], "relaxed_in": "r²SCAN", "starting_structure": "a measured one from the Crystallography Open Database"}, "values": {"lines_allowed_by_symmetry": 14, "strongest_line_cm-1": null, "strongest_line_percent_of_area": null, "strongest_line_efficiency_1e-9_per_cm_per_sr": null, "total_efficiency_1e-9_per_cm_per_sr": null, "lines": [{"frequency_cm-1": 36, "symmetry": "E", "kinetic_energy_and_motion": "Hg 48%, Se 27%, Cu 25%"}, {"frequency_cm-1": 48, "symmetry": "B2", "kinetic_energy_and_motion": "Hg 55%, Sn 25%, Se 18%"}, {"frequency_cm-1": 61, "symmetry": "B1", "kinetic_energy_and_motion": "Cu 78%, Se 22%"}, {"frequency_cm-1": 73, "symmetry": "E", "kinetic_energy_and_motion": "Sn 37%, Se 32%, Cu 25%"}, {"frequency_cm-1": 124, "symmetry": "E", "kinetic_energy_and_motion": "Cu 54%, Se 27%, Hg 16%"}, {"frequency_cm-1": 132, "symmetry": "B2", "kinetic_energy_and_motion": "Cu 80%; stretches Cu–Se"}, {"frequency_cm-1": 162, "symmetry": "E", "kinetic_energy_and_motion": "Se 52%, Cu 38%; stretches Cu–Se"}, {"frequency_cm-1": 165, "symmetry": "A1", "kinetic_energy_and_motion": "Se 100%"}, {"frequency_cm-1": 165, "symmetry": "B2", "kinetic_energy_and_motion": "Se 74%"}, {"frequency_cm-1": 179, "symmetry": "E", "kinetic_energy_and_motion": "Se 59%, Cu 40%; stretches Cu–Se"}, {"frequency_cm-1": 181, "symmetry": "A1", "kinetic_energy_and_motion": "Se 100%"}, {"frequency_cm-1": 185, "symmetry": "B1", "kinetic_energy_and_motion": "Se 78%, Cu 22%; stretches Cu–Se"}, {"frequency_cm-1": 211, "symmetry": "E", "kinetic_energy_and_motion": "Se 62%, Sn 37%"}, {"frequency_cm-1": 229, "symmetry": "B2", "kinetic_energy_and_motion": "Se 58%, Sn 42%"}], "optical_modes_by_where_symmetry_allows_them": {"Raman": "2A1 + 2B1", "Raman and infrared": "4B2 + 6E", "neither Raman nor infrared": "A2"}}, "ground_state": {"method": "r²SCAN", "program": "dft", "energy_above_hull_meV_per_atom": 0, "magnetic_order": "none"}, "notes_on_the_results": {"notes": ["In r²SCAN the crystal has no gap, so any laser would be in resonance.", "A separate calculation of its harmonic spectrum, by frozen waves, found no imaginary mode at its own wavevectors."]}, "run_times": {"this_property": ["r²SCAN DFPT Γ-point phonons with their ground state (8 atoms, 432 k-points): 13 min on 16 vCPUs (AMD EPYC)."]}}